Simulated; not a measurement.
{"formula": "ZrGe2", "space_group": "Cmcm", "property": "thermal expansion", "method": {"name": "the quasi-harmonic approximation to first order (Grüneisen's relation), by finite displacements in r²SCAN", "program": "The DFT code for the forces and stresses, with our own scripts for the phonons and their sums", "known_error": "In our test of r²SCAN on 24 metals, mostly elements, the mean coefficient near 300 K was typically 10% from the measured one, and nine in ten were within 27%, while along an axis r²SCAN and PBEsol differed by up to 7 × 10⁻⁶/K in seven metals, and by 17 in a layered one."}, "notes": ["The phonons are frozen waves at one special wavevector, in a supercell of 24 atoms, with the crystal pulled and pushed by up to 0.8%.", "The modes and the stiffness are kept as at 0 K, so above 300 K a real crystal's coefficient usually rises further than these do.", "The full quasi-harmonic approximation, which lets the crystal soften as it swells and here, as a simplification, takes each frequency as a straight line in the strain, is no surer than the first order.", "In our test, a finer set of wavevectors typically moved the Grüneisen parameter of a group of modes by under 0.1, but by up to 0.4, and its mean frequency by up to 6%.", "The listed modes are at the volume of 0 K, and their Grüneisen parameters are for pressure from all sides. A single mode's is less sure than a group's, above all at a low frequency.", "In a metal the axes are much less sure than their mean.", "Left out are defects, melting and other changes of phase, and any anharmonicity beyond the modes' shift with strain.", "A mean coefficient is over the directions, and at one temperature unless a range is named. The bulk moduli are Reuss's bound. Those at 0 and 300 K are the static lattice's at those temperatures' volumes, so they have only the softening that comes from swelling. The modes are grouped by frequency, and their Grüneisen parameters are weighted by heat capacity. Those, the thermal pressures and any compliances are at the volume of 0 K with zero-point motion, and the mean coefficient is the thermal pressure over three times the modulus there.", "Wavevectors q are in the reciprocal axes of the conventional cell."], "values": {"mean_linear_expansion_at_300_K_1e-6_per_K": 10.1, "expansion_by_axis_at_300_K_1e-6_per_K": {"a": 11.6, "b": 7.5, "c": 11.2}, "thermal_pressure_by_axis_at_300_K_MPa_per_K": {"a": 3.8, "b": 2.8, "c": 4.0}, "compliances_at_0_K_per_TPa": {"S11": 5.92, "S22": 7.0, "S33": 5.12, "S12": -1.78, "S13": -1.47, "S23": -1.37}, "mean_linear_expansion_by_temperature_1e-6_per_K": {"100 K": 6.6, "200 K": 9.4, "300 K": 10.1, "400 K": 10.4, "500 K": 10.5, "700 K": 10.7, "1000 K": 10.8, "1300 K": 10.8}, "mean_linear_expansion_from_300_to_1000_K_1e-6_per_K": 10.6, "fully_quasi_harmonic_expansion_at_300_K_1e-6_per_K": 10.6, "mean_gruneisen_parameter_at_300_K": 1.6, "mean_frequency_by_third_of_the_modes_cm-1": {"lowest": 113, "middle": 172, "highest": 216}, "gruneisen_parameter_by_third_of_the_modes": {"lowest": 1.4, "middle": 1.7, "highest": 1.8}, "part_of_mean_expansion_by_third_of_the_modes_1e-6_per_K": {"lowest": 2.9, "middle": 3.5, "highest": 3.6}, "thermal_pressure_at_300_K_MPa_per_K": 3.4, "zero_point_swelling_percent_of_volume": 0.4, "volume_at_300_K_Å3_per_atom": 18.44, "density_at_300_K_g_per_cm3": 7.1, "static_bulk_modulus_GPa": 115, "bulk_modulus_at_0_K_GPa": 114, "bulk_modulus_at_300_K_GPa": 111, "heat_capacity_at_constant_pressure_at_300_K_J_per_K_mol_atoms": 24.1, "specific_heat_at_300_K_J_per_g_K": 0.305, "electrons_part_of_heat_capacity_J_per_K_mol_atoms": 0.2, "calculated_wavevectors": [{"at": "q = (1/4, 3/4, 1/4)", "modes_as_cm-1_and_gruneisen_parameter": [[89, 1.4], [90, 1.2], [106, 1.2], [108, 1.6], [130, 1.4], [153, 1.4], [158, 1.5], [167, 1.4], [168, 1.5], [171, 1.69], [178, 1.9], [189, 2.13], [192, 1.9], [200, 1.74], [207, 1.56], [214, 1.88], [234, 1.87], [247, 1.76]]}]}, "measured": ["Measured: volume 17.78 Å³/atom (diffraction)."], "structure": {"cell": {"a": 3.815, "b": 15.235, "c": 3.77}, "sites": [["Zr", "4c", 0, 0.1062, 0.25], ["Ge", "4c", 0, 0.4425, 0.25], ["Ge", "4c", 0, 0.7496, 0.25]], "relaxed_in": "r²SCAN", "starting_structure": "a measured one from the Crystallography Open Database"}, "ground_state": {"method": "r²SCAN", "program": "dft", "energy_above_hull_meV_per_atom": 0, "magnetic_order": "none"}, "notes_on_the_results": {"notes": ["The wavevectors were chosen by the learned potentials PET-OMAD and PET-MAD, which give 11.9 and 10.4 × 10⁻⁶/K for the mean coefficient at 300 K, on structures that the potentials relaxed and DFT didn't. In our tests such a set typically missed a denser one's mean coefficient by 1%, and one time in ten by 4%, and an axis by three times as much.", "No mode at these wavevectors has a negative Grüneisen parameter.", "In DFT the crystal has no imaginary mode at the wavevectors that were calculated for these numbers, near the volume that zero-point motion gives it. The electrons are smeared by 0.25 eV, which can hide an instability that comes from states near the Fermi level. The crystal is stable throughout the zone in the learned potentials PET-OMAD, PET-MAD and PET-OMat, on structures that the potentials relaxed and DFT didn't.", "A separate calculation of its harmonic spectrum, by frozen waves, found no imaginary mode at its own wavevectors."]}, "run_times": {"this_property": ["The learned potential PET-OMAD, relaxation, and quasi-harmonic phonons in supercells (6-atom unit cell): 2.2 min on 4 vCPUs (AMD EPYC).", "The learned potential PET-MAD, relaxation, and quasi-harmonic phonons in supercells (6-atom unit cell): 3.2 min on 4 vCPUs (AMD EPYC).", "The learned potential PET-OMat, relaxation, and quasi-harmonic phonons in supercells (6-atom unit cell): 2.2 min on 4 vCPUs (AMD EPYC).", "r²SCAN single point, 22 runs (6 atoms, 800 k-points): 17 to 28 s each on 4 vCPUs (AMD EPYC), summing to 7.8 min.", "r²SCAN single point, 54 runs (24 atoms, 72 k-points): 23 to 38 s each on 16 vCPUs (AMD EPYC), summing to 28 min.", "Together these used 8.5 vCPU-hours."]}}